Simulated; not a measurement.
{"formula": "Co7Sb2O12", "space_group": "C2", "property": "electric field gradients and quadrupole couplings", "method": {"name": "r²SCAN+U (U = 2.3 eV on Co)", "program": "dft", "known_error": "In our tests on 74 crystals, none a known magnet or with a U, 83 quadrupole couplings lay typically 10% from the measured ones, but small ones can be far off, and in four salts with nearly degenerate d orbitals Fe's Mössbauer splittings were mostly 1.6 to 3 times too large."}, "notes": ["The gradients are for atoms at rest. Vzz is the tensor's principal value of largest size. A coupling is the size of eQVzz/h, for the isotope's tabulated quadrupole moment Q (Stone, IAEA, INDC(NDS)-0833, 2021). A site's number counts its element's sites in the structure's order.", "Spin–orbit coupling is left out, which can move the gradients at and beside Sb. In our tests it moved some heavy elements' by next to nothing, and Bi's in Bi₂Se₃ by over half.", "The gradients are those of the magnetic state, whose order, uneven filling of the orbitals or slight distortion can give a site a gradient or an asymmetry that the structure's symmetry forbids. Where it makes a site's atoms differ, the largest is given. An NQR line leaves out the hyperfine field of that order, which would split it.", "The remaining notes are on the crystal's structure and ground state.", "In our tests on oxides, the gap in r²SCAN with a U missed measured ones by 0.5 eV on average, and was about as often too wide as too narrow.", "r²SCAN+U can choose the wrong magnetic order, or give one to a crystal that really has none."], "caution": "The crystal's structure or ground state is in some doubt; see the notes after the results.", "structure": {"cell": {"a": 10.448, "b": 6.099, "c": 15.001, "beta": 90.26}, "sites": [["Co", "2a", 0, 0, 0], ["Co", "2b", 0, 0.4791, 0.5], ["Co", "4c", 0.0042, 0.5038, 0.1302], ["Co", "4c", 0.0838, 0.2469, 0.339], ["Co", "4c", 0.1584, 0.0043, 0.5415], ["Co", "4c", 0.1618, 0.4924, 0.6614], ["Co", "4c", 0.1685, 0.9866, 0.8015], ["Co", "4c", 0.2495, 0.249, 0.9996], ["Sb", "4c", 0.0856, 0.741, 0.3387], ["Sb", "4c", 0.1701, 0.0031, 0.1656], ["O", "4c", 0.0075, 0.511, 0.2637], ["O", "4c", 0.0171, 0.9813, 0.2526], ["O", "4c", 0.0686, 0.7358, 0.5874], ["O", "4c", 0.0755, 0.2613, 0.587], ["O", "4c", 0.0891, 0.2277, 0.0903], ["O", "4c", 0.0923, 0.7752, 0.0891], ["O", "4c", 0.1627, 0.5064, 0.4107], ["O", "4c", 0.1655, 0.9813, 0.4067], ["O", "4c", 0.1676, 0.9981, 0.9287], ["O", "4c", 0.1775, 0.4969, 0.9105], ["O", "4c", 0.2381, 0.7629, 0.2517], ["O", "4c", 0.2436, 0.2188, 0.2503]], "relaxed_in": "r²SCAN+U (U = 2.3 eV on Co)", "starting_structure": "a calculated one from the Materials Project"}, "values": {"sites": {"Co1": {"Vzz_1e21_V_per_m2": -9.99, "asymmetry": 0.52, "isotope": "59Co", "quadrupole_coupling_size_MHz": 101, "highest_NQR_line_MHz": 21.1}, "Co2": {"Vzz_1e21_V_per_m2": -9.55, "asymmetry": 0.7, "isotope": "59Co", "quadrupole_coupling_size_MHz": 97.0, "highest_NQR_line_MHz": 19.7}, "Co3": {"Vzz_1e21_V_per_m2": -2.92, "asymmetry": 0.65, "isotope": "59Co", "quadrupole_coupling_size_MHz": 29.6, "highest_NQR_line_MHz": 6.06}, "Co4": {"Vzz_1e21_V_per_m2": -10.8, "asymmetry": 0.15, "isotope": "59Co", "quadrupole_coupling_size_MHz": 109, "highest_NQR_line_MHz": 23.4}, "Co5": {"Vzz_1e21_V_per_m2": 1.78, "asymmetry": 0.74, "isotope": "59Co", "quadrupole_coupling_size_MHz": 18.1, "highest_NQR_line_MHz": 3.65}, "Co6": {"Vzz_1e21_V_per_m2": -11.0, "asymmetry": 0.28, "isotope": "59Co", "quadrupole_coupling_size_MHz": 112, "highest_NQR_line_MHz": 23.8}, "Co7": {"Vzz_1e21_V_per_m2": -1.63, "asymmetry": 0.65, "isotope": "59Co", "quadrupole_coupling_size_MHz": 16.6, "highest_NQR_line_MHz": 3.4}, "Co8": {"Vzz_1e21_V_per_m2": -9.77, "asymmetry": 0.62, "isotope": "59Co", "quadrupole_coupling_size_MHz": 99.2, "highest_NQR_line_MHz": 20.4}, "Sb1": {"Vzz_1e21_V_per_m2": -6.46, "asymmetry": 0.15, "Vzz_axis": "towards a neighbouring O", "isotope": "121Sb", "quadrupole_coupling_size_MHz": 84.8, "highest_NQR_line_MHz": 25.3}, "Sb2": {"Vzz_1e21_V_per_m2": -6.32, "asymmetry": 0.12, "Vzz_axis": "towards a neighbouring O", "isotope": "121Sb", "quadrupole_coupling_size_MHz": 83.0, "highest_NQR_line_MHz": 24.8}, "O1": {"Vzz_1e21_V_per_m2": 6.88, "asymmetry": 0.49, "isotope": "17O", "quadrupole_coupling_size_MHz": 4.26, "highest_NQR_line_MHz": 1.23}, "O2": {"Vzz_1e21_V_per_m2": -6.12, "asymmetry": 0.44, "isotope": "17O", "quadrupole_coupling_size_MHz": 3.79, "highest_NQR_line_MHz": 1.1}, "O3": {"Vzz_1e21_V_per_m2": 6.74, "asymmetry": 0.57, "isotope": "17O", "quadrupole_coupling_size_MHz": 4.17, "highest_NQR_line_MHz": 1.19}, "O4": {"Vzz_1e21_V_per_m2": 1.92, "asymmetry": 0.23, "isotope": "17O", "quadrupole_coupling_size_MHz": 1.19, "highest_NQR_line_MHz": 0.353}, "O5": {"Vzz_1e21_V_per_m2": 7.22, "asymmetry": 0.56, "isotope": "17O", "quadrupole_coupling_size_MHz": 4.47, "highest_NQR_line_MHz": 1.27}, "O6": {"Vzz_1e21_V_per_m2": 7.51, "asymmetry": 0.47, "isotope": "17O", "quadrupole_coupling_size_MHz": 4.65, "highest_NQR_line_MHz": 1.34}, "O7": {"Vzz_1e21_V_per_m2": 6.91, "asymmetry": 0.54, "isotope": "17O", "quadrupole_coupling_size_MHz": 4.28, "highest_NQR_line_MHz": 1.22}, "O8": {"Vzz_1e21_V_per_m2": 7.0, "asymmetry": 0.38, "isotope": "17O", "quadrupole_coupling_size_MHz": 4.33, "highest_NQR_line_MHz": 1.26}, "O9": {"Vzz_1e21_V_per_m2": 2.76, "asymmetry": 0.13, "isotope": "17O", "quadrupole_coupling_size_MHz": 1.71, "highest_NQR_line_MHz": 0.51}, "O10": {"Vzz_1e21_V_per_m2": 7.24, "asymmetry": 0.53, "isotope": "17O", "quadrupole_coupling_size_MHz": 4.48, "highest_NQR_line_MHz": 1.28}, "O11": {"Vzz_1e21_V_per_m2": -6.14, "asymmetry": 0.44, "isotope": "17O", "quadrupole_coupling_size_MHz": 3.8, "highest_NQR_line_MHz": 1.1}, "O12": {"Vzz_1e21_V_per_m2": 6.78, "asymmetry": 0.56, "isotope": "17O", "quadrupole_coupling_size_MHz": 4.2, "highest_NQR_line_MHz": 1.19}}}, "ground_state": {"method": "r²SCAN+U", "program": "dft", "energy_above_hull_meV_per_atom": 0, "magnetic_order": "ferrimagnetic"}, "notes_on_the_results": {"notes": ["By Löwdin's projections, Sb1's p orbital along the axis of Vzz holds 0.60 electrons, and the two across it 0.60 each on average; Sb2's p orbital along the axis of Vzz holds 0.61 electrons, and the two across it 0.60 each on average. These counts move charge from anions to cations, so they compare only between sites with like neighbours, and to about 0.03 electron. In our tests an imbalance of under 0.2 electron followed the gradient poorly.", "The remaining notes are on the crystal's structure and ground state.", "The electrons with a U may settle in several states, and this is the lowest that a search found in this cell."]}, "run_times": {"this_property": ["r²SCAN+U single point with electric field gradients (42 atoms, 72 k-points, spin-polarised): 4.1 min on 16 vCPUs (Intel Xeon).", "r²SCAN+U single point (42 atoms, 72 k-points, spin-polarised): 6.3 min on 16 vCPUs (Intel Xeon).", "Together these used 2.8 vCPU-hours."]}}